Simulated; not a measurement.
{"material": "phosphorene on MgPSe₃", "family": "stacked monolayers of unlike semiconductors", "design": {"first": "MgPSe3", "second": "phosphorene"}, "what": "The band offsets of one monolayer on another. The barrier for an electron is the second sheet's conduction edge less the first's, and for a hole the first's valence edge less the second's. Where a sheet's two faces are of different elements, the one named last faces the other sheet. A polar sheet's free structure may be given either way up. No sheet's stability was tested. Structures are Cartesian, in Å.", "method": "Each free sheet is relaxed in r²SCAN+rVV10 within its structure type, after a rough relaxation in PBEsol. Its band edges against the vacuum are HSE06's, with r²SCAN's shift by spin–orbit coupling. A slightly strained common cell, relaxed in r²SCAN+rVV10, adds the dipole that joining makes. It stands for a twisted or incommensurate stack, on which the spacing and binding depend. The sheets' mixing of states and screening of each other are left out, as are excitons, and an alloy is one ordered cell. All is in VASP, without spin polarisation.", "check_against_measurements": {"summary": "No barrier for electrons was scored against a measurement in this family. Five between dichalcogenides of Mo, W or Pt were missed by 0.07 eV on average (Baranowski 2017, Li 2021, Catanzaro 2023, Zhao 2024, Zhang 2025). The one that was found for another sheet, from MoS₂ into BN, is converted from two measurements for holes that disagree (Xing 2020, Huberich 2026), and the calculation is 1.3 eV under their mean. The barrier for holes failed its check, mostly through doubtful measurements that it missed by up to 2.8 eV, as from WSe₂ into SnS₂ (Zribi 2019). It was 0.4 to 0.5 eV too small into BN from three dichalcogenides (Ulstrup 2019, Sushko 2020, Magorrian 2022), and 0.4 too large from MoSe₂ into PbI₂ (Xiao 2020). From WS₂ into GaS it is 0.97 eV, against 0.58 for stoichiometric GaS and 0.92 for a sulphur-poor film (Lu 2021). The least change below is a guess from those misses. No binding energy was checked.", "properties": {"barrier for electrons": {"bar": "unchecked", "least_change_taken_as_resolved": "0.6 eV"}}, "failed": {"barrier for holes": "an error in a change of 1.12 eV, against a bar of 0.35 and 1.07 for predicting no change, mostly through three doubtful measurements among nine"}}, "caution": "Some of these results are doubtful; see the notes after them.", "first": {"name": "MgPSe3", "formula": "MgPSe3", "structure_type": "a honeycomb of cations around pairs of P, like FePS₃", "edges_against_the_facing_vacuum_eV": {"r2SCAN": {"valence": -6.243, "conduction": -3.747}, "HSE06": {"valence": -6.587, "conduction": -3.539}, "HSE06_with_spin_orbit_shift": {"valence": -6.573, "conduction": -3.535}}, "edges_in_this_cell's_zone": ["K", "K"], "gap_eV": 3.039, "least_direct_gap_eV": 3.039, "vacuum_rise_from_far_to_facing_side_eV": -0.0, "before_relaxing": {"symbols": ["Mg", "Mg", "Se", "Se", "Se", "Se", "Se", "Se", "P", "P"], "cell": [[6.404, 0.0, 0.0], [-3.202, 5.546027, 0.0], [0.0, 0.0, 17.430287]], "positions": [[0.0, 0.0, 8.74005], [3.202, 1.848676, 8.690238], [1.034246, 1.860877, 7.0], [-1.07331, 1.883431, 10.430287], [-2.107556, 3.719905, 7.0], [-1.034246, 5.533825, 10.430287], [1.07331, 5.511272, 7.0], [2.107556, 3.674797, 10.430287], [0.0, 3.697351, 7.608513], [0.0, 3.697351, 9.821775]]}, "relaxed": {"symbols": ["Mg", "Mg", "Se", "Se", "Se", "Se", "Se", "Se", "P", "P"], "cell": [[6.390194, -0.0, 0.0], [-3.195097, 5.53407, 0.0], [0.0, 0.0, 17.432024]], "positions": [[0.0, 0.0, 8.762135], [3.195097, 1.84469, 8.66989], [1.029954, 1.853547, 7.0], [5.315292, 1.879497, 10.432025], [-2.104855, 3.715331, 7.0], [2.165143, -0.008857, 10.432025], [1.074901, 5.499263, 7.0], [2.104855, 3.663429, 10.432025], [0.0, 3.68938, 7.608555], [0.0, 3.68938, 9.82347]]}}, "second": {"name": "phosphorene", "formula": "P", "structure_type": "puckered, like black phosphorus", "edges_against_the_facing_vacuum_eV": {"r2SCAN": {"valence": -5.189, "conduction": -4.121}, "HSE06": {"valence": -5.442, "conduction": -3.887}, "HSE06_with_spin_orbit_shift": {"valence": -5.441, "conduction": -3.887}}, "edges_in_this_cell's_zone": ["0.09 Å⁻¹ from Γ", "Γ"], "gap_eV": 1.554, "least_direct_gap_eV": 1.555, "vacuum_rise_from_far_to_facing_side_eV": 0.0, "before_relaxing": {"symbols": ["P", "P", "P", "P"], "cell": [[3.2956, 0.0, 0.0], [0.0, 4.5368, 0.0], [0.0, 0.0, 16.0972]], "positions": [[0.0, 0.362944, 9.0972], [1.6478, 1.905456, 9.0972], [1.6478, 2.631344, 7.0], [0.0, -0.362944, 7.0]]}, "relaxed": {"symbols": ["P", "P", "P", "P"], "cell": [[3.280529, 0.0, 0.0], [0.0, 4.582374, 0.0], [0.0, 0.0, 16.082284]], "positions": [[0.0, 0.414175, 9.082284], [1.640265, 1.877012, 9.082284], [1.640265, 2.705361, 7.0], [0.0, 4.168199, 7.0]]}}, "alignment": "type I, with both carriers lowest in phosphorene", "barriers_from_first_into_second_eV": {"electron": -0.274, "hole": -1.211}, "stack": {"principal_strains": [[0.0102, -0.0], [0.0, -0.0099]], "spacing_A": 3.516, "rigid_binding_meV_per_A2": 15.1, "rise_of_second_sheet_by_the_dipole_eV": 0.079, "before_relaxing": {"symbols": ["Mg", "Mg", "Se", "Se", "Se", "Se", "Se", "Se", "P", "P", "Mg", "Mg", "Se", "Se", "Se", "Se", "Se", "Se", "P", "P", "Mg", "Mg", "Se", "Se", "Se", "Se", "Se", "Se", "P", "P", "Mg", "Mg", "Se", "Se", "Se", "Se", "Se", "Se", "P", "P", "Mg", "Mg", "Se", "Se", "Se", "Se", "Se", "Se", "P", "P", "P", "P", "P", "P", "P", "P", "P", "P", "P", "P", "P", "P", "P", "P", "P", "P", "P", "P", "P", "P", "P", "P", "P", "P", "P", "P", "P", "P", "P", "P", "P", "P", "P", "P", "P", "P", "P", "P", "P", "P", "P", "P", "P", "P", "P", "P", "P", "P"], "cell": [[11.170135, 0.0, 0.0], [5.490961, 15.990324, 0.0], [0.0, 0.0, 22.862309]], "positions": [[11.094849, 12.792259, 8.762135], [7.371471, 12.792259, 8.66989], [9.265772, 11.701005, 7.0], [5.494777, 13.82317, 10.432025], [11.084874, 8.518294, 7.0], [9.200549, 13.883514, 10.432025], [7.405298, 8.563283, 7.0], [7.419089, 10.670095, 10.432025], [9.251982, 9.594194, 7.608555], [9.251982, 9.594194, 9.82347], [11.132492, 6.39613, 8.762135], [7.409114, 6.39613, 8.66989], [9.303415, 5.304875, 7.0], [5.53242, 7.42704, 10.432025], [11.122517, 2.122165, 7.0], [9.238191, 7.487384, 10.432025], [7.442941, 2.167154, 7.0], [7.456732, 4.273965, 10.432025], [9.289624, 3.198065, 7.608555], [9.289624, 3.198065, 9.82347], [5.528603, 9.594194, 8.762135], [12.97536, 9.594194, 8.66989], [3.699526, 8.50294, 7.0], [11.098666, 10.625105, 10.432025], [5.518628, 5.320229, 7.0], [14.804437, 10.685449, 10.432025], [13.009187, 5.365219, 7.0], [13.022978, 7.47203, 10.432025], [3.685736, 6.39613, 7.608555], [3.685736, 6.39613, 9.82347], [5.566246, 3.198065, 8.762135], [1.842868, 3.198065, 8.66989], [3.737169, 2.10681, 7.0], [11.136309, 4.228975, 10.432025], [11.047232, 14.914424, 7.0], [3.671945, 4.289319, 10.432025], [7.367656, 14.959413, 7.0], [1.890486, 1.0759, 10.432025], [3.723378, 0.0, 7.608555], [3.723378, 0.0, 9.82347], [0.0, 0.0, 8.762135], [7.446757, 0.0, 8.66989], [14.832018, 14.899069, 7.0], [5.570063, 1.03091, 10.432025], [5.480986, 11.716359, 7.0], [9.275834, 1.091255, 10.432025], [12.971544, 11.761348, 7.0], [12.985335, 13.868159, 10.432025], [14.818228, 12.792259, 7.608555], [14.818228, 12.792259, 9.82347], [9.267644, 2.594175, 13.780025], [7.145345, 3.075934, 13.780025], [6.47511, 2.594176, 15.862309], [6.230185, 0.410879, 15.862309], [11.050911, 15.919445, 13.780025], [3.437651, 0.41088, 13.780025], [8.258377, 15.919446, 15.862309], [8.013452, 13.736149, 15.862309], [11.097964, 7.924283, 13.780025], [8.975665, 8.406042, 13.780025], [8.305431, 7.924284, 15.862309], [8.060505, 5.740987, 15.862309], [7.39027, 5.259229, 13.780025], [5.267971, 5.740988, 13.780025], [4.597737, 5.25923, 15.862309], [4.352811, 3.075933, 15.862309], [3.682576, 2.594175, 13.780025], [1.560277, 3.075934, 13.780025], [12.060178, 2.594176, 15.862309], [0.645118, 0.410879, 15.862309], [16.635978, 15.919445, 13.780025], [9.022718, 0.41088, 13.780025], [13.843445, 15.919446, 15.862309], [13.598519, 13.736149, 15.862309], [12.928284, 13.254391, 13.780025], [10.805985, 13.73615, 13.780025], [10.135751, 13.254392, 15.862309], [9.890825, 11.071095, 15.862309], [9.22059, 10.589337, 13.780025], [7.098291, 11.071096, 13.780025], [6.428057, 10.589338, 15.862309], [6.183132, 8.406041, 15.862309], [5.512896, 7.924283, 13.780025], [3.390598, 8.406042, 13.780025], [13.890498, 7.924284, 15.862309], [2.475438, 5.740987, 15.862309], [12.975337, 5.259229, 13.780025], [10.853039, 5.740988, 13.780025], [10.182804, 5.25923, 15.862309], [9.937879, 3.075933, 15.862309], [7.343217, 13.254391, 13.780025], [5.220918, 13.73615, 13.780025], [15.720818, 13.254392, 15.862309], [4.305758, 11.071095, 15.862309], [14.805658, 10.589337, 13.780025], [12.683359, 11.071096, 13.780025], [12.013125, 10.589338, 15.862309], [11.768199, 8.406041, 15.862309]]}, "relaxed": {"symbols": ["Mg", "Mg", "Se", "Se", "Se", "Se", "Se", "Se", "P", "P", "Mg", "Mg", "Se", "Se", "Se", "Se", "Se", "Se", "P", "P", "Mg", "Mg", "Se", "Se", "Se", "Se", "Se", "Se", "P", "P", "Mg", "Mg", "Se", "Se", "Se", "Se", "Se", "Se", "P", "P", "Mg", "Mg", "Se", "Se", "Se", "Se", "Se", "Se", "P", "P", "P", "P", "P", "P", "P", "P", "P", "P", "P", "P", "P", "P", "P", "P", "P", "P", "P", "P", "P", "P", "P", "P", "P", "P", "P", "P", "P", "P", "P", "P", "P", "P", "P", "P", "P", "P", "P", "P", "P", "P", "P", "P", "P", "P", "P", "P", "P", "P"], "cell": [[11.170135, 0.0, 0.0], [5.490961, 15.990324, 0.0], [0.0, 0.0, 23.061268]], "positions": [[11.089068, 12.795773, 8.774868], [7.374209, 12.79052, 8.679291], [9.268921, 11.703672, 7.004343], [5.492596, 13.823776, 10.410477], [11.073059, 8.522885, 7.0], [9.19643, 13.89041, 10.43418], [7.409641, 8.56339, 7.004844], [7.438335, 10.656552, 10.422886], [9.253307, 9.593723, 7.597363], [9.259159, 9.591162, 9.810687], [11.133532, 6.394255, 8.774472], [7.408814, 6.395556, 8.678692], [9.306534, 5.307964, 7.001063], [5.51875, 7.422969, 10.422166], [11.109095, 2.126798, 7.00307], [9.237101, 7.481764, 10.417731], [7.447646, 2.168625, 7.005435], [7.472731, 4.267157, 10.415585], [9.289785, 3.200537, 7.598829], [9.295413, 3.20014, 9.812193], [5.527542, 9.593159, 8.773513], [12.970399, 9.596105, 8.679469], [3.701157, 8.504647, 7.00537], [11.089413, 10.620226, 10.442041], [5.503249, 5.325192, 7.007196], [14.795189, 10.687748, 10.412615], [1.8428, 5.364039, 7.00284], [13.033089, 7.465249, 10.435814], [3.68166, 6.396527, 7.602718], [3.676824, 6.392192, 9.818114], [5.558755, 3.20316, 8.774203], [1.844929, 3.195782, 8.680672], [3.738783, 2.111065, 7.001163], [11.130837, 4.224159, 10.432356], [11.031072, 14.920724, 7.006288], [3.667977, 4.290598, 10.441449], [7.372709, 14.960389, 7.004094], [1.901155, 1.072235, 10.434009], [3.720207, 0.003866, 7.602335], [3.719227, 0.003709, 9.817708], [11.166972, 0.004403, 8.773991], [7.441461, 0.004796, 8.678813], [14.834399, 14.904599, 7.001577], [5.555616, 1.039445, 10.427996], [5.466691, 11.720511, 7.006664], [9.27048, 1.093786, 10.421497], [12.975725, 11.764011, 7.003638], [12.998493, 13.871767, 10.413882], [14.816658, 12.796618, 7.597991], [14.816504, 12.796118, 9.81041], [9.27349, 2.588461, 13.930391], [7.134196, 3.074882, 13.934945], [6.483011, 2.591488, 16.026575], [6.227018, 0.410841, 16.038913], [11.070054, 15.910515, 13.948945], [3.439236, 0.402734, 13.934503], [8.267135, 15.916759, 16.025024], [8.008556, 13.737705, 16.024681], [11.101582, 7.928239, 13.929397], [8.958655, 8.411024, 13.952031], [8.315417, 7.920925, 16.045397], [8.054958, 5.740644, 16.033704], [7.40359, 5.262788, 13.941528], [5.266058, 5.750481, 13.933308], [4.603247, 5.255575, 16.020813], [4.347131, 3.076065, 16.019032], [3.693798, 2.587234, 13.92661], [1.553835, 3.07287, 13.926847], [0.898842, 2.591349, 16.019754], [0.641138, 0.411676, 16.019044], [5.46921, 15.909414, 13.93188], [9.008575, 0.402027, 13.94355], [13.854712, 15.918236, 16.040037], [13.595102, 13.737638, 16.056117], [12.949514, 13.254313, 13.965397], [10.809299, 13.730102, 13.944377], [10.143229, 13.250952, 16.030699], [9.883772, 11.071904, 16.028328], [9.219144, 10.590718, 13.940656], [7.07644, 11.07002, 13.959388], [6.437403, 10.58739, 16.052611], [6.177549, 8.406328, 16.048418], [5.535173, 7.935285, 13.954647], [3.395555, 8.416326, 13.940079], [2.725825, 7.919147, 16.024124], [2.467141, 5.739685, 16.021242], [1.811818, 5.257959, 13.928071], [10.841912, 5.744613, 13.931472], [10.190728, 5.256418, 16.024697], [9.933017, 3.076578, 16.01953], [7.34159, 13.249188, 13.93801], [5.19966, 13.727896, 13.963948], [4.562338, 13.253196, 16.059194], [4.300447, 11.07255, 16.061268], [3.657538, 10.596583, 13.968473], [12.687116, 11.074805, 13.941315], [12.017487, 10.584198, 16.025001], [11.761372, 8.405068, 16.020679]]}}, "notes_on_the_results": {"warnings": ["One barrier is too near zero for this method to settle the type of alignment."]}, "run_times": ["r²SCAN+rVV10 relaxation of a free sheet in VASP, on 5×5 k-points (10 atoms): 981 s on 16 vCPUs (AMD EPYC).", "r²SCAN and HSE06 bands of a free sheet in VASP, on 6×6 k-points (10 atoms): 376 s on 60 vCPUs (AMD EPYC).", "r²SCAN bands of a free sheet with spin–orbit coupling in VASP, on 6×6 k-points (10 atoms): 113 s on 60 vCPUs (AMD EPYC).", "r²SCAN+rVV10 relaxation of a free sheet in VASP, on 10×7 k-points (4 atoms): 327 s on 16 vCPUs (Intel Xeon).", "r²SCAN and HSE06 bands of a free sheet in VASP, on 14×10 k-points (4 atoms): 232 s on 16 vCPUs (AMD EPYC).", "r²SCAN bands of a free sheet with spin–orbit coupling in VASP, on 42×30 k-points (4 atoms): 852 s on 16 vCPUs (AMD EPYC).", "r²SCAN+rVV10 search for the stack's spacing in VASP, on 2×2 k-points (98 atoms): 10,989 s on 60 vCPUs (AMD EPYC).", "r²SCAN+rVV10 relaxation of the stack in VASP, on 2×2 k-points, 2 runs (98 atoms): 1,962 to 3,338 s each on 60 vCPUs (AMD EPYC).", "r²SCAN+rVV10 energy and dipole of the stack in VASP, on 2×2 k-points (98 atoms): 1,498 s on 60 vCPUs (AMD EPYC).", "r²SCAN+rVV10 energy and dipole of the stack's lower sheet in VASP, on 2×2 k-points (50 atoms): 549 s on 60 vCPUs (AMD EPYC).", "r²SCAN+rVV10 energy and dipole of the stack's upper sheet in VASP, on 2×2 k-points (48 atoms): 830 s on 60 vCPUs (AMD EPYC)."]}